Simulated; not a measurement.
{"series": "Ions by the loss of N2 from M(CO)(N2), in the gas", "what_changes": "the central atom, M", "about": "These values are gathered from the members' own records, and the series may have further members that aren't given here. A pair of members is compared in the methods that have both. The methods disagree on it if two put it in opposite orders, each by more than any stated margin, and it's otherwise too close to tell if one is within that margin. Signs are counted likewise. A percentage is null where the mean size is within the margin. Agreement between methods doesn't show that they're right.", "quantities": [{"quantity": "the threshold at 0 K of dissociative ionisation, in eV", "methods_and_checks": ["A threshold is the least energy that an electron has to bring for the parts at rest, with no barrier or resonance calculated, and a negative one means that the step gives out energy. Single points in PySCF, in a triple-zeta basis with diffuse functions (quadruple zeta for CCSD(T)), on ωB97X-D3(BJ) structures, with a shared spin–orbit shift and, unless the value is vertical, zero-point energy. A member may never have been made. Each ion has the lowest form that any start reached. Other isomers weren't searched for, and may lie lower. The check that follows covers only the members that are marked as within it. On 16 measured thresholds of dissociative ionisation (of halomethanes, three hydrides and three carbonyls), ωB97M-V is off by a mean of 0.25 eV (2.1%), which passes the limit of 3% that was set beforehand, as do its trends."], "members": [{"member": "e⁻ + Mo(CO)(N2) → Mo(CO)⁺ + N2 + 2 e⁻", "note": "The methods disagree on the spin of Mo(CO)(N2): the triplet is lower in B2GP-PLYP-D3(BJ), by up to 0.09 eV. The relaxed Mo(CO)(N2) is taken as the quintet in every method.", "ωB97M-V": 6.8, "PBE0-D3(BJ)": 7.36, "r²SCAN-D4": 7.66, "B2GP-PLYP-D3(BJ)": 7.05, "CCSD(T)": 6.99}, {"member": "e⁻ + Ru(CO)(N2) → Ru(CO)⁺ + N2 + 2 e⁻", "ωB97M-V": 8.16, "PBE0-D3(BJ)": 8.55, "r²SCAN-D4": 8.88, "B2GP-PLYP-D3(BJ)": 8.6, "CCSD(T)": 8.33}, {"member": "e⁻ + Rh(CO)(N2) → Rh(CO)⁺ + N2 + 2 e⁻", "ωB97M-V": 8.4, "PBE0-D3(BJ)": 8.67, "r²SCAN-D4": 8.95, "B2GP-PLYP-D3(BJ)": 8.88, "CCSD(T)": 8.7}, {"member": "e⁻ + Ir(CO)(N2) → Ir(CO)⁺ + N2 + 2 e⁻", "ωB97M-V": 9.48, "PBE0-D3(BJ)": 9.79, "r²SCAN-D4": 10.03, "B2GP-PLYP-D3(BJ)": 9.93, "CCSD(T)": 9.72}, {"member": "e⁻ + Ni(CO)(N2) → Ni(CO)⁺ + N2 + 2 e⁻", "note": "ωB97M-V is 0.84 eV from CCSD(T) for this value, so the main value is unsure. CCSD(T) is unsure, since its triples move it by 1.25 eV for this value.", "ωB97M-V": 8.13, "PBE0-D3(BJ)": 8.54, "r²SCAN-D4": 9.51, "B2GP-PLYP-D3(BJ)": 9.96, "CCSD(T)": 8.97}], "agreement": {"margin": 0.05, "all methods": {"on_each_member's_sign": {"agree": 5, "disagree": 0}, "on_each_pair's_order": {"agree": 7, "disagree": 1, "too_close_to_tell": 2}}, "PBE0-D3(BJ) against ωB97M-V": {"on_each_member's_sign": {"agree": 5, "disagree": 0}, "on_each_pair's_order": {"agree": 9, "disagree": 0, "too_close_to_tell": 1}, "mean_difference": 0.388, "mean_absolute_difference_as_percent_of_the_mean_size": 4.7, "mean_absolute_difference_in_changes_between_members_as_percent_of_their_mean_size": 12.1}, "r²SCAN-D4 against ωB97M-V": {"on_each_member's_sign": {"agree": 5, "disagree": 0}, "on_each_pair's_order": {"agree": 8, "disagree": 1, "too_close_to_tell": 1}, "mean_difference": 0.812, "mean_absolute_difference_as_percent_of_the_mean_size": 9.9, "mean_absolute_difference_in_changes_between_members_as_percent_of_their_mean_size": 35.0}, "B2GP-PLYP-D3(BJ) against ωB97M-V": {"on_each_member's_sign": {"agree": 5, "disagree": 0}, "on_each_pair's_order": {"agree": 7, "disagree": 1, "too_close_to_tell": 2}, "mean_difference": 0.69, "mean_absolute_difference_as_percent_of_the_mean_size": 8.4, "mean_absolute_difference_in_changes_between_members_as_percent_of_their_mean_size": 56.8}, "CCSD(T) against ωB97M-V": {"on_each_member's_sign": {"agree": 5, "disagree": 0}, "on_each_pair's_order": {"agree": 8, "disagree": 1, "too_close_to_tell": 1}, "mean_difference": 0.348, "mean_absolute_difference_as_percent_of_the_mean_size": 4.2, "mean_absolute_difference_in_changes_between_members_as_percent_of_their_mean_size": 25.8}}}, {"quantity": "the threshold at 0 K of dissociative attachment, with the electron on what remains, in eV", "methods_and_checks": ["A threshold is the least energy that an electron has to bring for the parts at rest, with no barrier or resonance calculated, and a negative one means that the step gives out energy. Single points in PySCF, in a triple-zeta basis with diffuse functions (quadruple zeta for CCSD(T)), on ωB97X-D3(BJ) structures, with a shared spin–orbit shift and, unless the value is vertical, zero-point energy. A member may never have been made. Each ion has the lowest form that any start reached. Other isomers weren't searched for, and may lie lower. Thresholds of attachment aren't checked against measurements."], "members": [{"member": "e⁻ + Mo(CO)(N2) → Mo(CO)⁻ + N2", "note": "The methods disagree on the spin of Mo(CO)(N2): the triplet is lower in B2GP-PLYP-D3(BJ), by up to 0.09 eV. The relaxed Mo(CO)(N2) is taken as the quintet in every method. The methods disagree on the spin of Mo(CO)⁻: the doublet is lower in B2GP-PLYP-D3(BJ), by up to 0.11 eV. The relaxed Mo(CO)⁻ is taken as the quartet in every method. Its own record has more doubts.", "ωB97M-V": -0.2, "PBE0-D3(BJ)": 0.15, "r²SCAN-D4": 0.26, "B2GP-PLYP-D3(BJ)": 0.06, "CCSD(T)": -0.32}, {"member": "e⁻ + Ru(CO)(N2) → Ru(CO)⁻ + N2", "note": "ωB97M-V is 0.37 eV from CCSD(T) for this value, so the main value is unsure. In the reference determinant of CCSD(T), Ru(CO)⁻ is a mixture of spins (⟨S²⟩ is 1.14, against 0.75 for a pure doublet), which makes CCSD(T) and B2GP-PLYP-D3(BJ) less sure.", "ωB97M-V": -0.15, "PBE0-D3(BJ)": -0.07, "r²SCAN-D4": -0.11, "B2GP-PLYP-D3(BJ)": -0.16, "CCSD(T)": -0.53}, {"member": "e⁻ + Rh(CO)(N2) → Rh(CO)⁻ + N2", "note": "ωB97M-V is 0.49 eV from CCSD(T) for this value, so the main value is unsure.", "ωB97M-V": -0.14, "PBE0-D3(BJ)": -0.3, "r²SCAN-D4": -0.41, "B2GP-PLYP-D3(BJ)": -0.68, "CCSD(T)": -0.63}, {"member": "e⁻ + Ir(CO)(N2) → Ir(CO)⁻ + N2", "note": "ωB97M-V is 0.58 eV from CCSD(T) for this value, so the main value is unsure. The spin–orbit shift, which is only rough for a transition metal's ions, is 0.36 eV for this value.", "ωB97M-V": 0.18, "PBE0-D3(BJ)": 0.03, "r²SCAN-D4": 0.02, "B2GP-PLYP-D3(BJ)": -0.3, "CCSD(T)": -0.4}, {"member": "e⁻ + Ni(CO)(N2) → Ni(CO)⁻ + N2", "ωB97M-V": 0.64, "PBE0-D3(BJ)": 0.6, "r²SCAN-D4": 0.61, "B2GP-PLYP-D3(BJ)": 0.6, "CCSD(T)": 0.47}], "agreement": {"margin": 0.05, "all methods": {"on_each_member's_sign": {"agree": 3, "disagree": 2}, "on_each_pair's_order": {"agree": 5, "disagree": 3, "too_close_to_tell": 2}}, "PBE0-D3(BJ) against ωB97M-V": {"on_each_member's_sign": {"agree": 3, "disagree": 1, "too_close_to_tell": 1}, "on_each_pair's_order": {"agree": 6, "disagree": 2, "too_close_to_tell": 2}, "mean_difference": 0.016, "mean_absolute_difference_as_percent_of_the_mean_size": 59.5, "mean_absolute_difference_in_changes_between_members_as_percent_of_their_mean_size": 62.2}, "r²SCAN-D4 against ωB97M-V": {"on_each_member's_sign": {"agree": 3, "disagree": 1, "too_close_to_tell": 1}, "on_each_pair's_order": {"agree": 6, "disagree": 2, "too_close_to_tell": 2}, "mean_difference": 0.008, "mean_absolute_difference_as_percent_of_the_mean_size": 73.3, "mean_absolute_difference_in_changes_between_members_as_percent_of_their_mean_size": 82.6}, "B2GP-PLYP-D3(BJ) against ωB97M-V": {"on_each_member's_sign": {"agree": 3, "disagree": 2}, "on_each_pair's_order": {"agree": 5, "disagree": 3, "too_close_to_tell": 2}, "mean_difference": -0.162, "mean_absolute_difference_as_percent_of_the_mean_size": 101.5, "mean_absolute_difference_in_changes_between_members_as_percent_of_their_mean_size": 103.0}, "CCSD(T) against ωB97M-V": {"on_each_member's_sign": {"agree": 4, "disagree": 1}, "on_each_pair's_order": {"agree": 6, "disagree": 2, "too_close_to_tell": 2}, "mean_difference": -0.348, "mean_absolute_difference_as_percent_of_the_mean_size": 132.8, "mean_absolute_difference_in_changes_between_members_as_percent_of_their_mean_size": 61.7}}}]}